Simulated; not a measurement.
{"formula": "CaAu2InAl", "space_group": "P4/nmm", "property": "relaxed structure and formation energy", "method": {"name": "r²SCAN", "program": "our DFT code", "known_error": "On alloys and other crystals with few anions or none in our tests, it missed measured formation enthalpies by 0.05 eV per atom and volumes by 1.5% on average. Its competing phases and elements may have used any of our builds. Put on one zero, their energies agreed within 0.13 meV per atom in nine of ten, but about one magnetic run in fifty ended in another state."}, "notes": ["A learned potential took the relaxation's first steps, and DFT finished it. No distortion of lower symmetry was looked for, except any that an order of spins or orbitals brings, so the crystal may be unstable against one.", "The values with spin–orbit coupling rest on a further run, with no atom moved. All the others leave it out. In our tests on six compounds, our DFT code and VASP differed by 0.01 eV per atom on average in the coupling's effect on the formation energy.", "The hull is built from a list of measured and predicted phases of these elements, in the same method. Most of those were relaxed by a learned potential and then loosely by DFT, which in a few left the potential's cell as it was.", "In our tests the cohesive energies of 22 transition metals missed by 0.4 eV per atom on average, and a compound carries its elements' errors in proportion.", "The states at the Fermi level are averaged over about 0.1 eV.", "A label such as Au1 counts that element's sites, in the structure's order.", "The formation energy is relative to fcc Ca, fcc Au, tetragonal In and fcc Al.", "Our list of phases has no other structure of this formula, so none was compared."], "structure": {"origin_choice": 2, "cell": {"a": 4.46, "c": 10.952}, "sites": [["Ca", "2c", 0.25, 0.25, 0.2381], ["Au", "2a", 0.75, 0.25, 0], ["Au", "2c", 0.25, 0.25, 0.6596], ["In", "2b", 0.75, 0.25, 0.5], ["Al", "2c", 0.25, 0.25, 0.8841]], "relaxed_in": "r²SCAN", "before_relaxation": {"source": "a calculated one from the Open Quantum Materials Database", "space_group": "P4/nmm", "origin_choice": 2, "cell": {"a": 4.494, "c": 11.052}, "sites": [["Ca", "2c", 0.25, 0.25, 0.2383], ["Au", "2a", 0.75, 0.25, 0], ["Au", "2c", 0.25, 0.25, 0.6614], ["In", "2b", 0.75, 0.25, 0.5], ["Al", "2c", 0.25, 0.25, 0.8846]]}}, "values": {"formation_energy_eV_per_atom": -0.651, "energy_above_hull_meV_per_atom": 4, "cohesive_energy_eV_per_atom": 3.63, "band_gap_eV": 0.0, "states_at_fermi_level_per_eV_per_atom": 0.38, "unenhanced_sommerfeld_coefficient_mJ_per_K2_per_mol_of_atoms": 0.9, "density_g_per_cm3": 8.78, "volume_Å3_per_atom": 21.79, "magnetic_order": "none", "formation_energy_with_spin_orbit_eV_per_atom": -0.671, "band_gap_with_spin_orbit_eV": 0.0, "states_at_fermi_level_with_spin_orbit_per_eV_per_atom": 0.38, "dimensions_of_bonding": 3, "is_polar": false, "nearest_neighbours_Å": {"Au–Al": 2.46, "Au–In": 2.83, "Ca–Au": 3.35}, "neighbours": {"Ca": "8 Au (4 at 3.35 and 4 at 3.43 Å), 4 Al at 3.43 Å and 4 In at 3.63 Å", "Au1": "4 Al at 2.57 Å, 4 Au at 3.15 Å and 4 Ca at 3.43 Å [distorted cuboctahedron]", "Au2": "1 Al at 2.46 Å, 4 In at 2.83 Å and 4 Ca at 3.35 Å", "In": "4 Au at 2.83 Å, 4 In at 3.15 Å and 4 Ca at 3.63 Å [distorted cuboctahedron]", "Al": "5 Au (1 at 2.46 and 4 at 2.57 Å) and 4 Ca at 3.43 Å"}, "lowest_mixture_of_other_formulas": [{"formula": "Ca2Au6Al3", "space_group": "R-3c", "share_of_atoms": 0.314, "formation_energy_eV_per_atom": -0.683, "structure_is_from": "OQMD"}, {"formula": "CaAuIn", "space_group": "Pnma", "share_of_atoms": 0.257, "formation_energy_eV_per_atom": -0.765, "structure_is_from": "the Materials Project"}, {"formula": "Ca2Au3In4", "space_group": "Pnma", "share_of_atoms": 0.257, "formation_energy_eV_per_atom": -0.626, "structure_is_from": "the Materials Project"}, {"formula": "AuAl2", "space_group": "Fm-3m", "share_of_atoms": 0.171, "formation_energy_eV_per_atom": -0.483, "structure_is_from": "the Materials Project"}], "energy_above_that_mixture_meV_per_atom": 4}, "notes_on_the_results": {"notes": ["No lower state came from starting with parallel spins."]}, "run_times": {"relaxation_and_ground_state": ["The learned potential PET-MAD, first guess at the structure, which DFT may not use (10 atoms): 14 s on 4 vCPUs (Intel Xeon).", "Our DFT code, r²SCAN single point, 5 runs (10 atoms): from 12 s (144 k-points, light settings) to 21 s (144 k-points, spin-polarised, light settings) on 4 vCPUs (AMD EPYC), summing to 82 s.", "Our DFT code, r²SCAN relaxation, 2 runs (10 atoms): 13 s (384 k-points, 4 steps) and 14 s (192 k-points, 7 steps) on 16 vCPUs (AMD EPYC).", "Our DFT code, r²SCAN single point with band energies (10 atoms, 196 k-points, bands at 121 k-points): 12 s on 16 vCPUs (AMD EPYC).", "Our DFT code, r²SCAN single point with density of states (10 atoms, 147 k-points, 1,176-point k-mesh for the density of states): 7 s on 16 vCPUs (AMD EPYC).", "Our DFT code, r²SCAN+SOC single point with density of states (10 atoms, 147 k-points, 1,176-point k-mesh for the density of states): 33 s on 16 vCPUs (AMD EPYC).", "Together these used 27 vCPU-minutes."]}}